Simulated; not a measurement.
{"defect": "a dangling bond on Si, backed by three O", "passivant": "B in place of the Si", "place": "4.3 Å into the amorphous SiO₂ from interface 2, Si(110) under SiO₂", "stack": "SiO₂ on Si(110)", "series": ["one dangling bond's passivants (at H127, a dangling bond on Si, backed by three O) in a stack of SiO₂ on Si(110), by the passivant", "B in place of the Si on the dangling bonds in a stack of SiO₂ on Si(110)", "B in place of the X (X is the site's own atom), at the dangling bond that H127 leaves in a stack of SiO₂ on Si(110), and in stacks of the same bonding, by the channel's share of Ge"], "model": "The clean cell has 231 atoms and is 10.9 × 11.5 Å in the plane. It repeats 19 Å of Si and 12 Å of amorphous SiO₂, with no vacuum. In the plane the Si has r²SCAN's lattice constant (a = 5.444 Å). The film is one small, fully bonded network of about 2.3 g/cm³, which stands in for the glass. The channel's atoms with one, two and three bonds to O number 10, 1 and 0 at interface 1, and 10, 0 and 0 at interface 2. The cell is one of 48 networks that were annealed by switching bonds under a model of springs, with six H atoms on chosen sorts of site. The learned potential PET-MAD relaxed the lowest, and r²SCAN chose among eight for a low energy, a clean gap, a small field in the channel and a usual density. The cell was aged until 47 anneals and pushes with PET-MAD proposed nothing that r²SCAN put 0.01 eV lower. r²SCAN then relaxed its atoms and its period. A real interface has many local structures, and this is only one.", "method": "Plane-wave PAW DFT in our DFT code, with waves that fade out about a cutoff of 510 eV and end at 561, the one k-point (¼, ¼, ¼) and 0.01 eV of Gaussian smearing. The meta-GGA r²SCAN and the screened hybrid HSE06 each relaxed all the atoms, at a fixed lattice. The learned potential PET-MAD, which knows no charge, relaxed 22 starts of the bare defect and 14 with the passivant, and proposed their forms. Rough neutral single points, and then the relaxed states' orbitals, suggested which charges could be stable with the Fermi level between about -1.6 and 2.7 eV on HSE06's scale below. No charge past ±4 was tried, nor past ±2 in a cell that differs from the clean one only by an O atom or an added H. r²SCAN relaxed the likeliest forms, and any that were built by rule, with the charge +1, 0 or −1 when bare and 0 or −2 with the passivant. HSE06 relaxed the lowest of them, and further starts. Each charge's lowest state was then solved again with a free spin and a search for lower electronic states. A charge counts only if it stays at the defect, and its periodic images are removed by this study's own solution of Komsa and Pasquarello's model for layered dielectrics. The single points are only of the charges that HSE06 holds. So small a cell can't show a shallow level. A layer's band edges are calculated apart, in the same functional on a k-mesh, and lined up by the potential at its inner atoms. They are the bulk material's, and lack a thin layer's confinement, though a monolayer's are those of the lone sheet. A crystal's have r²SCAN's shift from spin–orbit coupling, which nothing else has, and a glass's lie in the tails of its bands. No energy has vibrations or temperature.", "known_errors": "Against 10 measured activation energies of H₂'s reaction with dangling bonds and of the H's loss, with zero-point terms, HSE06 was 0.35 eV off on average (16% of their size). That missed our marks, but beat predicting no change between like cases. The others' mean misses were: HISS 0.36 eV (17%), r²SCAN 0.39 eV (18%). At the Si and Ge of a channel, its barriers counted from H₂ in the gas were on average 0.33 eV too low (21%), and its energies to free an H atom 0.48 eV too high (18%). Some of the measured barriers count from H₂ dissolved in the oxide, which could move that first error by 0.1 eV (6%) either way. Those are all in Si, SiGe, SiC or SiO₂, and no other material's, passivant's or step's energy was checked. r²SCAN's anharmonic X–H stretches were on average 2.6% from 12 measured ones, some of them on free surfaces. That failed our check, as it did no better between like cases than predicting no change. Against 10 measured levels of dangling bonds at Si and SiC under SiO₂, HSE06 was 0.58 eV off on average (28% of the gap). That failed our check, as it did no better between like cases than predicting no change. On Si its +1/0 levels were on average 0.31 eV too low (28%), and its 0/−1 levels 0.13 eV too high (12%). On SiC those of a C adatom over a second-layer C, which may not be the measured centre, were 2.01 eV too high (62%). Against 46 measured levels of main-group defects in bulk crystals, placed in the middle of such stacks' channels, HSE06 gave a value for 43, and was 0.13 eV off on average (7% of the gap). That missed our marks, but beat predicting no change between like cases. Against 24 measured levels of transition metals placed likewise, HSE06 was 0.18 eV off on average (13% of the gap). That passed our check. Against 9 measured levels in insulators, which are less surely assigned, HSE06 gave a value for 7, and was 0.54 eV off on average (8% of the insulator's calculated gap), mostly too low. That missed our marks, but beat predicting no change between like cases. Against 36 measured valence offsets at insulators, HSE06 was 0.73 eV off on average (36% of their size), mostly too low. That missed our marks, but beat predicting no change between like cases. HSE06's isotropic hyperfine couplings were a median of 22% from 9 measured ones. That missed our marks, but beat predicting no change between like cases. This stack's HSE06 barrier for holes from Si into amorphous SiO₂, as a mean over its interfaces, is 0.91 eV (20%) under the median of 4 laboratories' measurements. This stack's HSE06 barrier for electrons from the valence edge of Si into amorphous SiO₂, as a mean over its interfaces, is 0.33 eV (8%) under the median of 2 laboratories' measurements. A 4×4 k-mesh moved r²SCAN's formation energies of seven defects by up to 0.03 eV (about 1%) in a stack on Si that is 12 Å wide, and a Si vacancy's by 0.18 eV (about 5%) in one of 11 Å. The search for forms had one round unless the method says two, and it can miss a lower one, above all in a glass. After one round, a harder search put some charge over 0.1 eV lower in r²SCAN in 18 of 70 random defects, by 0.55 eV on average (19% of those formation energies) and up to 1.3. After two, a third round did so in 8 of 50 others, by 0.47 eV on average (23% of those formation energies) and up to 1.0. A state with fewer than two unpaired electrons had our DFT code's light search for lower electronic states, and its standard one lowered none of 180 such states. In 139 defects, VASP's r²SCAN levels on the same structures differed by 0.02 eV on average (0.8% of the first layer's HSE06 gap). In 73 cases drawn at random, a wider search from another seed found a passivated form over 0.1 eV lower in r²SCAN for 21, by up to 3.44 eV (74% of its binding energy). In 69 cases, VASP's r²SCAN binding energy on the same structures differed by 0.03 eV on average (0.5%).", "notes": ["Bare: The defect may have further levels in its own layer's wider gap, since a charge whose orbital lies in the bands of Si can't be kept on it here.", "Bare: At a level outside the gap of Si, one of the two charges would in time give its carrier to those bands. It stays at the defect here, since this thin cell's gap is wider or its own atoms hold it.", "With the passivant: Other charges were tried only in r²SCAN, which gave none that HSE06 took up. This cell can't show a shallow level.", "With the passivant: The defect may have further levels in its own layer's wider gap, since a charge whose orbital lies in the bands of Si can't be kept on it here.", "Bare: In a separate study of the same states, a cell of twice the area moved HSE06's level +1/0 by -0.12 eV (10% of the gap). So the levels aren't converged to better than that."], "conventions": "Edges, levels and orbitals count from each functional's own valence edge of Si, where that layer comes nearest to the bare defect. A built-in field makes that edge vary with depth, which moves any energy that changes the charge. A binding energy is what it takes to remove the passivant, and a reaction energy is negative where passivation gives energy off. A solid element has its r²SCAN structure, a dense k-mesh, and no spin unless it's Cr, Mn, Fe, Co or Ni. An energy at an edge or at mid-gap has the Fermi level there in Si, and each defect in its lowest held charge. Atoms keep their numbers in the clean stack, added ones follow those, and z runs across the layers. Each near atom is at its periodic image nearest the defect, so a bond may cross the cell's edge. An IAO charge is an atom's charge in our DFT code's intrinsic atomic orbitals.", "band_edges_eV": {"HSE06": {"Si": {"valence": 0.0, "conduction": 1.13}, "amorphous SiO₂": {"valence": -3.59, "conduction": 3.88}}, "HISS": {"Si": {"valence": 0.0, "conduction": 1.41}, "amorphous SiO₂": {"valence": -4.09, "conduction": 4.46}}, "TASK": {"Si": {"valence": 0.0, "conduction": 1.0}, "amorphous SiO₂": {"valence": -3.37, "conduction": 5.13}}, "r²SCAN": {"Si": {"valence": 0.0, "conduction": 0.76}, "amorphous SiO₂": {"valence": -3.01, "conduction": 3.35}}, "G₀W₀ from HSE06, in the bulk crystal, on HSE06's scale, with no like correction to the defect's levels": {"known_error": "G₀W₀'s edges aren't shown to be better than the hybrids'. It has no vertex terms or vibrations, its gap of Si is 1.41 eV, or 26% over the 1.12 measured at room temperature, and a start from r²SCAN made seven crystals' gaps 6 to 15% narrower.", "Si": {"valence": -0.55, "conduction": 0.86}}}, "reaction_energy_at_mid-gap_eV": {"exchanging atoms with α-rhombohedral B and Si": {"HSE06": -1.52, "HISS": -1.36, "r²SCAN": -1.45}}, "effect on the gap of Si": {"bare, it has a deep level in the gap; with the passivant, it is neutral across the gap": ["HSE06", "HISS", "r²SCAN"]}, "lowest_held_charges_as_the_Fermi_level_rises_through_that_gap": {"bare": {"HSE06": ["+1", "0"], "HISS": ["+1", "0"], "TASK": ["0"], "r²SCAN": ["+1", "0"]}, "passivated": {"HSE06": ["0"], "HISS": ["0"], "r²SCAN": ["0"]}}, "charge_transition_levels_eV": {"bare": {"0/−1": {"HSE06": 2.01, "HISS": 2.4, "TASK": 2.06}}, "passivated": "No deep level was found."}, "agreement_of_the_functionals": {"all_give_the_reaction_with_the_elements_one_sign": true, "all_give_one_effect_on_the_gap": true}, "bare_at_mid-gap_in_HSE06": [{"charge": "+1", "net_spin_moment_mu_B": 0, "atoms": [{"atom": "Si126", "bonds_angstrom": {"O208": 1.567, "O204": 1.585, "O172": 1.592, "O168": 1.815}, "bond_angles_degrees": [102.0, 105.3, 109.4, 112.0, 113.8, 114.4], "iao_charge": 1.84, "iao_charge_in_the_clean_stack": 1.58}], "new_bonds_angstrom": {"Si126–O168": 1.81}, "largest_move_of_a_host_atom_angstrom": {"within 5 Å": 1.83, "beyond": 0.72}, "included_correction_for_periodic_images_eV": 0.11}], "passivated_in_HSE06": [{"charge": "0", "net_spin_moment_mu_B": 0, "atoms": [{"atom": "B232", "bonds_angstrom": {"O208": 1.35, "O172": 1.359, "O204": 1.362}, "bond_angles_degrees": [118.0, 120.5, 121.5], "iao_charge": 0.73}], "new_bonds_angstrom": {"O172–B232": 1.36, "O204–B232": 1.36, "O208–B232": 1.35}, "largest_move_of_a_host_atom_angstrom": {"within 5 Å": 0.29, "beyond": 0.18}, "included_correction_for_periodic_images_eV": 0.0, "near_atoms_angstrom": {"B232": [0.0, 0.0, 0.0], "O208": [-1.35, -0.09, -0.03], "O172": [0.58, 0.51, 1.12], "O204": [0.74, -0.37, -1.08], "Si139": [0.32, -0.52, -2.64], "Si143": [1.99, 0.52, 1.88], "Si147": [-2.7, -0.93, 0.13], "O210": [-1.09, -1.3, -2.83], "O199": [2.8, -0.84, 1.57], "O194": [0.14, 0.95, -3.23], "O168": [1.21, -3.18, 0.54], "O203": [-2.56, -2.4, -0.52], "O169": [-2.95, -1.25, 1.7], "O212": [2.93, 1.77, 1.42], "O217": [-1.0, -3.08, 1.98], "O215": [-3.84, -0.08, -0.62], "O188": [1.79, 0.63, 3.47]}}], "charges_tried_and_not_held_with_the_passivant": {"r²SCAN": {"−2": "an electron lay in the stack's own empty states, wholly or in part"}}, "run_times": ["r²SCAN relaxation in our DFT code, 11 runs (230 to 231 atoms): 48 to 317 s each on 16 vCPUs (AMD EPYC, AMD EPYC 9755, Intel Xeon 6975P-C, Intel Xeon Platinum 8259CL).", "search of the defect's forms with the learned potential PET-MAD, 2 runs (230 atoms): 220 to 234 s each on 16 vCPUs (AMD EPYC, Intel Xeon).", "r²SCAN single point with a search for lower states in our DFT code, 6 runs (230 to 231 atoms): 91 to 881 s each on 16 vCPUs (AMD EPYC, Intel Xeon).", "r²SCAN rough single points on the proposed forms in our DFT code, 5 runs (230 atoms): 18 to 121 s each on 16 vCPUs (AMD EPYC, Intel Xeon 6975P-C).", "HSE06 relaxation in our DFT code, 2 runs (230 to 231 atoms): 241 to 1,103 s each on 16 vCPUs (AMD EPYC, Intel Xeon).", "HSE06 single point with a search for lower states in our DFT code (231 atoms): 36 s on one H100.", "HSE06 relaxation in our DFT code, 2 runs (230 atoms): 18 to 32 s each on one H200.", "HSE06 relaxation in our DFT code (230 atoms): 23 s on one H100.", "HSE06 single point with a search for lower states in our DFT code, 3 runs (230 atoms): 27 to 85 s each on one H200.", "HISS single point with a search for lower states in our DFT code, 3 runs (230 atoms): 47 to 67 s each on one H200.", "HISS single point with a search for lower states in our DFT code (231 atoms): 59 s on one H100.", "TASK single point with a search for lower states in our DFT code, 4 runs (230 to 231 atoms): 84 to 429 s each on 16 vCPUs (AMD EPYC).", "HSE06 single point with a search for lower states in our DFT code (230 atoms): 537 s on 32 vCPUs (AMD EPYC).", "HISS single point with a search for lower states in our DFT code (230 atoms): 1,288 s on 32 vCPUs (Intel Xeon)."]}